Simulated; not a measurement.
{"material": "amorphous Y₀.₉Ba₀.₁O₀.₈₈N₀.₃₈ on 4H-SiC", "family": "amorphous insulators on GaN and silicon carbide", "design": {"channel": "4H-SiC", "host": "Y", "guest": "Ba", "share": 0.1, "nitrogen": 0.3}, "what": "one periodic stack of amorphous Y₀.₉Ba₀.₁O₀.₈₈N₀.₃₈ and 4H-SiC(0001), with two interfaces", "formula": "Ba4Y36C120H24N18O43Si120", "method": "Quenched from the melt with the learned potential PET-MAD, and partly relaxed in r²SCAN with the channel's inner planes held. The barriers use this stack's line-up, HSE06 edges for the channel, and dielectric-dependent PBE0 edges for the vibrating glass. The channel is two mirrored halves, whose backs are capped with hydrogen and face each other across a gap.", "check_against_measurements": {"summary": "Barriers for holes were compared with 18 photoemission values from three groups, mostly of simple oxides on GaN. A change of insulator within one group's values was 0.63 eV off, against 1.03 eV for predicting no change, but among the metal oxides alone it was hardly better than predicting no change. Barriers for electrons failed the same check (1.6 eV off, no better than no change), and oxynitrides, the interface's own dipole and the other properties are unchecked.", "properties": {"barrier for holes": {"bar": "missed, with an error in a change of 0.63 eV, where 0.5 was allowed and predicting no change gives 1.03", "least_change_taken_as_resolved": "0.65 eV"}}, "failed": {"barrier for electrons": "an error in a change of 1.63 eV, against a bar of 0.50 and 1.60 for predicting no change"}}, "known_limit": "Against 12 measured cases on GaN and SiC, ten of this method's conduction edges were within about 0.8 eV, as often high as low. MgO's was about 3 eV too low, and that of an oxide of Al and Ti 1.5 eV too high. So a change in the barrier for electrons between insulators was no better than predicting none.", "caveats": ["By our own rule, a cell is partly crystallised if its cations' strongest Bragg peak is over half a perfect crystal's. Glassy ones have 0.15 to 0.4 of it, and some lie between.", "The hybrid's gaps of these glasses can miss those of real films by about 2 eV either way. Silica's is 9.9 eV against a measured 8.9 (Afanas'ev and Stesmans, 2000), and MgO's barriers on GaN are 2.3 eV for holes and 0.1 for electrons, against a measured 1.2 and 2.8 (Supardan and colleagues, 2019)."], "quench_ps": 13.8, "partly_crystallised": false, "strongest_bragg_peak_of_the_cations": 0.395, "barriers_ev": {"electrons": -0.083, "holes": 0.226}, "r2scan_gap_at_one_k_point_ev": 0.815, "largest_force_left_ev_angstrom": 0.401, "structure_from_learned_potential": {"lattice_angstrom": [[9.228, 5.328, 0.0], [-9.228, 5.328, 0.0], [0.0, 0.0, 48.37]], "sites_fractional": [["Si", 0.002, 0.502, 0.5601], ["Si", 0.1651, 0.8357, 0.5664], ["Si", 0.0018, 0.0035, 0.5706], ["Si", 0.1746, 0.3401, 0.5677], ["Si", 0.3348, 0.6683, 0.5653], ["Si", 0.3362, 0.1671, 0.5679], ["Si", 0.5023, 0.5026, 0.568], ["Si", 0.6635, 0.8345, 0.5671], ["Si", 0.5047, 0.0032, 0.5652], ["Si", 0.6721, 0.3323, 0.5679], ["Si", 0.8331, 0.6722, 0.5673], ["Si", 0.8386, 0.1698, 0.5674], ["C", 0.1678, 0.6698, 0.5529], ["C", 0.3344, 0.0006, 0.5536], ["C", 0.1685, 0.1692, 0.5552], ["C", 0.3369, 0.5028, 0.5533], ["C", 0.4995, 0.8344, 0.5526], ["C", 0.5044, 0.3349, 0.555], ["C", 0.6667, 0.6685, 0.5538], ["C", 0.8354, 0.0018, 0.5549], ["C", 0.6724, 0.1693, 0.5533], ["C", 0.8345, 0.5033, 0.554], ["C", 0.0003, 0.8375, 0.5543], ["C", 0.0046, 0.3355, 0.5536], ["Si", 0.1672, 0.6678, 0.5136], ["Si", 0.3332, 0.0005, 0.5146], ["Si", 0.1668, 0.1667, 0.5156], ["Si", 0.3345, 0.5001, 0.5146], ["Si", 0.5004, 0.8335, 0.5141], ["Si", 0.5005, 0.3333, 0.5154], ["Si", 0.6665, 0.6671, 0.5149], ["Si", 0.8338, 1.0, 0.5154], ["Si", 0.6675, 0.1669, 0.5145], ["Si", 0.8325, 0.5005, 0.5141], ["Si", 0.9998, 0.8351, 0.5151], ["Si", 0.0007, 0.3327, 0.514], ["C", 0.1667, 0.5, 0.5016], ["C", 0.3333, 0.8333, 0.5016], ["C", 0.1667, 1.0, 0.5016], ["C", 0.3333, 0.3333, 0.5016], ["C", 0.5, 0.6667, 0.5016], ["C", 0.5, 0.1667, 0.5016], ["C", 0.6667, 0.5, 0.5016], ["C", 0.8333, 0.8333, 0.5016], ["C", 0.6667, 1.0, 0.5016], ["C", 0.8333, 0.3333, 0.5016], ["C", 0.0, 0.6667, 0.5016], ["C", 0.0, 0.1667, 0.5016], ["Si", 0.1667, 0.5, 0.4624], ["Si", 0.3333, 0.8333, 0.4624], ["Si", 0.1667, 1.0, 0.4624], ["Si", 0.3333, 0.3333, 0.4624], ["Si", 0.5, 0.6667, 0.4624], ["Si", 0.5, 0.1667, 0.4624], ["Si", 0.6667, 0.5, 0.4624], ["Si", 0.8333, 0.8333, 0.4624], ["Si", 0.6667, 1.0, 0.4624], ["Si", 0.8333, 0.3333, 0.4624], ["Si", 0.0, 0.6667, 0.4624], ["Si", 0.0, 0.1667, 0.4624], ["C", 0.1667, 0.6667, 0.4494], ["C", 0.3333, 0.0, 0.4494], ["C", 0.1667, 0.1667, 0.4494], ["C", 0.3333, 0.5, 0.4494], ["C", 0.5, 0.8333, 0.4494], ["C", 0.5, 0.3333, 0.4494], ["C", 0.6667, 0.6667, 0.4494], ["C", 0.8333, 0.0, 0.4494], ["C", 0.6667, 0.1667, 0.4494], ["C", 0.8333, 0.5, 0.4494], ["C", 0.0, 0.8333, 0.4494], ["C", 0.0, 0.3333, 0.4494], ["Si", 0.1667, 0.6667, 0.4104], ["Si", 0.3333, 0.0, 0.4104], ["Si", 0.1667, 0.1667, 0.4104], ["Si", 0.3333, 0.5, 0.4104], ["Si", 0.5, 0.8333, 0.4104], ["Si", 0.5, 0.3333, 0.4104], ["Si", 0.6667, 0.6667, 0.4104], ["Si", 0.8333, 0.0, 0.4104], ["Si", 0.6667, 0.1667, 0.4104], ["Si", 0.8333, 0.5, 0.4104], ["Si", 0.0, 0.8333, 0.4104], ["Si", 0.0, 0.3333, 0.4104], ["C", 1.0, 0.5, 0.3975], ["C", 0.1667, 0.8333, 0.3975], ["C", 0.0, 0.0, 0.3975], ["C", 0.1667, 0.3333, 0.3975], ["C", 0.3333, 0.6667, 0.3975], ["C", 0.3333, 0.1667, 0.3975], ["C", 0.5, 0.5, 0.3975], ["C", 0.6667, 0.8333, 0.3975], ["C", 0.5, 1.0, 0.3975], ["C", 0.6667, 0.3333, 0.3975], ["C", 0.8333, 0.6667, 0.3975], ["C", 0.8333, 0.1667, 0.3975], ["Si", 1.0, 0.5, 0.3583], ["Si", 0.1667, 0.8333, 0.3583], ["Si", 0.0, 0.0, 0.3583], ["Si", 0.1667, 0.3333, 0.3583], ["Si", 0.3333, 0.6667, 0.3583], ["Si", 0.3333, 0.1667, 0.3583], ["Si", 0.5, 0.5, 0.3583], ["Si", 0.6667, 0.8333, 0.3583], ["Si", 0.5, 1.0, 0.3583], ["Si", 0.6667, 0.3333, 0.3583], ["Si", 0.8333, 0.6667, 0.3583], ["Si", 0.8333, 0.1667, 0.3583], ["C", 0.1667, 0.6667, 0.3453], ["C", 0.3333, 0.0, 0.3453], ["C", 0.1667, 0.1667, 0.3453], ["C", 0.3333, 0.5, 0.3453], ["C", 0.5, 0.8333, 0.3453], ["C", 0.5, 0.3333, 0.3453], ["C", 0.6667, 0.6667, 0.3453], ["C", 0.8333, 0.0, 0.3453], ["C", 0.6667, 0.1667, 0.3453], ["C", 0.8333, 0.5, 0.3453], ["C", 0.0, 0.8333, 0.3453], ["C", 0.0, 0.3333, 0.3453], ["H", 0.1667, 0.6667, 0.3232], ["H", 0.3333, 0.0, 0.3232], ["H", 0.1667, 0.1667, 0.3232], ["H", 0.3333, 0.5, 0.3232], ["H", 0.5, 0.8333, 0.3232], ["H", 0.5, 0.3333, 0.3232], ["H", 0.6667, 0.6667, 0.3232], ["H", 0.8333, 0.0, 0.3232], ["H", 0.6667, 0.1667, 0.3232], ["H", 0.8333, 0.5, 0.3232], ["H", 0.0, 0.8333, 0.3232], ["H", 0.0, 0.3333, 0.3232], ["Si", 0.0017, 0.4985, 0.0004], ["Si", 0.166, 0.8325, 0.9982], ["Si", 0.0039, 0.0036, 0.9986], ["Si", 0.1979, 0.341, 0.0004], ["Si", 0.3307, 0.666, 0.9988], ["Si", 0.3356, 0.1627, 0.9969], ["Si", 0.4683, 0.4825, 0.9999], ["Si", 0.6659, 0.835, 0.9979], ["Si", 0.508, 0.0081, 0.9996], ["Si", 0.6685, 0.3365, 0.0024], ["Si", 0.8257, 0.6643, 0.9991], ["Si", 0.8416, 0.1707, 0.0], ["C", 0.165, 0.6677, 0.0126], ["C", 0.335, 0.9982, 0.012], ["C", 0.1729, 0.1653, 0.0131], ["C", 0.3325, 0.5098, 0.0173], ["C", 0.5009, 0.8366, 0.0117], ["C", 0.4977, 0.3308, 0.0122], ["C", 0.6557, 0.661, 0.0107], ["C", 0.8335, 0.9999, 0.0125], ["C", 0.6735, 0.1712, 0.0136], ["C", 0.8357, 0.5025, 0.0132], ["C", 0.9976, 0.8317, 0.0119], ["C", 0.0114, 0.3351, 0.0117], ["Si", 0.1666, 0.6671, 0.0516], ["Si", 0.3329, 0.9993, 0.0513], ["Si", 0.1679, 0.1662, 0.0517], ["Si", 0.3334, 0.502, 0.054], ["Si", 0.5, 0.8335, 0.0512], ["Si", 0.4992, 0.3328, 0.0518], ["Si", 0.6637, 0.6655, 0.051], ["Si", 0.8331, 0.9997, 0.0515], ["Si", 0.6677, 0.1671, 0.0524], ["Si", 0.834, 0.5008, 0.0523], ["Si", 0.9999, 0.8331, 0.0512], ["Si", 0.0034, 0.3337, 0.0515], ["C", 0.1667, 0.5, 0.065], ["C", 0.3333, 0.8333, 0.065], ["C", 0.1667, 1.0, 0.065], ["C", 0.3333, 0.3333, 0.065], ["C", 0.5, 0.6667, 0.065], ["C", 0.5, 0.1667, 0.065], ["C", 0.6667, 0.5, 0.065], ["C", 0.8333, 0.8333, 0.065], ["C", 0.6667, 1.0, 0.065], ["C", 0.8333, 0.3333, 0.065], ["C", 0.0, 0.6667, 0.065], ["C", 0.0, 0.1667, 0.065], ["Si", 0.1667, 0.5, 0.1041], ["Si", 0.3333, 0.8333, 0.1041], ["Si", 0.1667, 1.0, 0.1041], ["Si", 0.3333, 0.3333, 0.1041], ["Si", 0.5, 0.6667, 0.1041], ["Si", 0.5, 0.1667, 0.1041], ["Si", 0.6667, 0.5, 0.1041], ["Si", 0.8333, 0.8333, 0.1041], ["Si", 0.6667, 1.0, 0.1041], ["Si", 0.8333, 0.3333, 0.1041], ["Si", 0.0, 0.6667, 0.1041], ["Si", 0.0, 0.1667, 0.1041], ["C", 0.1667, 0.6667, 0.1171], ["C", 0.3333, 0.0, 0.1171], ["C", 0.1667, 0.1667, 0.1171], ["C", 0.3333, 0.5, 0.1171], ["C", 0.5, 0.8333, 0.1171], ["C", 0.5, 0.3333, 0.1171], ["C", 0.6667, 0.6667, 0.1171], ["C", 0.8333, 0.0, 0.1171], ["C", 0.6667, 0.1667, 0.1171], ["C", 0.8333, 0.5, 0.1171], ["C", 0.0, 0.8333, 0.1171], ["C", 0.0, 0.3333, 0.1171], ["Si", 0.1667, 0.6667, 0.1562], ["Si", 0.3333, 0.0, 0.1562], ["Si", 0.1667, 0.1667, 0.1562], ["Si", 0.3333, 0.5, 0.1562], ["Si", 0.5, 0.8333, 0.1562], ["Si", 0.5, 0.3333, 0.1562], ["Si", 0.6667, 0.6667, 0.1562], ["Si", 0.8333, 0.0, 0.1562], ["Si", 0.6667, 0.1667, 0.1562], ["Si", 0.8333, 0.5, 0.1562], ["Si", 0.0, 0.8333, 0.1562], ["Si", 0.0, 0.3333, 0.1562], ["C", 1.0, 0.5, 0.1691], ["C", 0.1667, 0.8333, 0.1691], ["C", 0.0, 0.0, 0.1691], ["C", 0.1667, 0.3333, 0.1691], ["C", 0.3333, 0.6667, 0.1691], ["C", 0.3333, 0.1667, 0.1691], ["C", 0.5, 0.5, 0.1691], ["C", 0.6667, 0.8333, 0.1691], ["C", 0.5, 1.0, 0.1691], ["C", 0.6667, 0.3333, 0.1691], ["C", 0.8333, 0.6667, 0.1691], ["C", 0.8333, 0.1667, 0.1691], ["Si", 1.0, 0.5, 0.2082], ["Si", 0.1667, 0.8333, 0.2082], ["Si", 0.0, 0.0, 0.2082], ["Si", 0.1667, 0.3333, 0.2082], ["Si", 0.3333, 0.6667, 0.2082], ["Si", 0.3333, 0.1667, 0.2082], ["Si", 0.5, 0.5, 0.2082], ["Si", 0.6667, 0.8333, 0.2082], ["Si", 0.5, 1.0, 0.2082], ["Si", 0.6667, 0.3333, 0.2082], ["Si", 0.8333, 0.6667, 0.2082], ["Si", 0.8333, 0.1667, 0.2082], ["C", 0.1667, 0.6667, 0.2213], ["C", 0.3333, 0.0, 0.2213], ["C", 0.1667, 0.1667, 0.2213], ["C", 0.3333, 0.5, 0.2213], ["C", 0.5, 0.8333, 0.2213], ["C", 0.5, 0.3333, 0.2213], ["C", 0.6667, 0.6667, 0.2213], ["C", 0.8333, 0.0, 0.2213], ["C", 0.6667, 0.1667, 0.2213], ["C", 0.8333, 0.5, 0.2213], ["C", 0.0, 0.8333, 0.2213], ["C", 0.0, 0.3333, 0.2213], ["H", 0.1667, 0.6667, 0.2434], ["H", 0.3333, 0.0, 0.2434], ["H", 0.1667, 0.1667, 0.2434], ["H", 0.3333, 0.5, 0.2434], ["H", 0.5, 0.8333, 0.2434], ["H", 0.5, 0.3333, 0.2434], ["H", 0.6667, 0.6667, 0.2434], ["H", 0.8333, 0.0, 0.2434], ["H", 0.6667, 0.1667, 0.2434], ["H", 0.8333, 0.5, 0.2434], ["H", 0.0, 0.8333, 0.2434], ["H", 0.0, 0.3333, 0.2434], ["N", 0.8824, 0.5351, 0.7084], ["N", 0.0344, 0.7422, 0.7654], ["O", 0.3226, 0.6702, 0.5988], ["Y", 0.3549, 0.8921, 0.8218], ["Y", 0.9553, 0.22, 0.8801], ["O", 0.8194, 0.0358, 0.6531], ["O", 0.166, 0.8278, 0.6589], ["N", 0.7829, 0.1873, 0.7936], ["O", 0.4338, 0.2497, 0.8103], ["O", 0.9289, 0.261, 0.7145], ["N", 0.9404, 0.9224, 0.8036], ["O", 0.8093, 0.6481, 0.9657], ["N", 0.3295, 0.3974, 0.9716], ["Y", 0.8834, 0.5129, 0.8788], ["Y", 0.8007, 0.8302, 0.6281], ["N", 0.0147, 0.0187, 0.9644], ["O", 0.7616, 0.4514, 0.9178], ["O", 0.0756, 0.4837, 0.7719], ["Y", 0.3549, 0.0994, 0.871], ["Y", 0.0338, 0.2118, 0.6329], ["O", 0.1934, 0.1752, 0.6583], ["Y", 0.6836, 0.1287, 0.6318], ["Y", 0.6898, 0.6125, 0.694], ["O", 0.8591, 0.1875, 0.601], ["O", 0.7646, 0.3143, 0.6582], ["Y", 0.3929, 0.8532, 0.9402], ["N", 0.762, 0.1347, 0.9093], ["O", 0.4941, 0.5316, 0.6647], ["Y", 0.9757, 0.7325, 0.8164], ["Y", 0.8156, 0.0287, 0.6989], ["Y", 0.8521, 0.021, 0.9385], ["Ba", 0.4433, 0.335, 0.7596], ["Y", 0.1554, 0.4541, 0.9438], ["Y", 0.8776, 0.4971, 0.7586], ["N", 0.2477, 0.4429, 0.7216], ["N", 0.3386, 0.9415, 0.9008], ["O", 0.9908, 0.8084, 0.9107], ["O", 0.658, 0.2932, 0.7496], ["O", 0.0493, 0.2352, 0.8304], ["N", 0.8557, 0.8459, 0.715], ["Y", 0.6576, 0.2721, 0.8185], ["Y", 0.7023, 0.2925, 0.7025], ["O", 0.6695, 0.84, 0.9637], ["O", 0.5161, 0.0072, 0.5987], ["Y", 0.0985, 0.4881, 0.6971], ["O", 0.1276, 0.6455, 0.8354], ["O", 0.8076, 0.9925, 0.8624], ["O", 0.8406, 0.7037, 0.6609], ["Y", 0.3464, 0.8482, 0.625], ["Y", 0.1669, 0.0197, 0.935], ["Ba", 0.5267, 0.3334, 0.6365], ["Y", 0.9825, 0.9183, 0.7587], ["O", 0.494, 0.5032, 0.6016], ["O", 0.5263, 0.0897, 0.8486], ["O", 0.215, 0.7347, 0.7116], ["Y", 0.5935, 0.9621, 0.8789], ["N", 0.1825, 0.96, 0.8429], ["Y", 0.0787, 0.2988, 0.7503], ["O", 0.5326, 0.3655, 0.7022], ["O", 0.337, 0.1559, 0.6015], ["Y", 0.2288, 0.7232, 0.757], ["O", 0.8285, 0.6726, 0.6008], ["O", 0.1579, 0.4232, 0.6585], ["N", 0.0819, 0.5289, 0.905], ["N", 0.412, 0.9037, 0.7781], ["O", 0.5349, 0.0342, 0.966], ["O", 0.463, 0.0471, 0.6525], ["Y", 0.8316, 0.0378, 0.8179], ["O", 0.4736, 0.7655, 0.907], ["O", 0.8348, 0.4929, 0.8038], ["O", 0.3457, 0.1479, 0.9639], ["Y", 0.1808, 0.1324, 0.8116], ["N", 0.063, 0.1131, 0.9026], ["Y", 0.2625, 0.71, 0.8791], ["Y", 0.022, 0.7678, 0.6977], ["O", 0.8645, 0.6795, 0.8569], ["O", 0.9913, 0.4858, 0.9663], ["Y", 0.3229, 0.3531, 0.6889], ["Y", 0.9726, 0.9066, 0.8728], ["Y", 0.1816, 0.007, 0.6316], ["O", 0.1619, 0.8273, 0.6002], ["O", 0.8438, 0.1827, 0.966], ["Y", 0.706, 0.2451, 0.9404], ["O", 0.4096, 0.7477, 0.656], ["N", 0.0023, 0.0043, 0.6066], ["O", 0.8471, 0.3365, 0.8517], ["O", 0.1802, 0.3583, 0.6013], ["Ba", 0.9374, 0.5581, 0.6312], ["Y", 0.0063, 0.4173, 0.8164], ["Y", 0.6158, 0.0712, 0.7588], ["O", 0.6481, 0.8302, 0.6004], ["Ba", 0.5639, 0.6019, 0.9365], ["O", 0.6941, 0.3309, 0.6011], ["Y", 0.411, 0.8912, 0.6876], ["Y", 0.9671, 0.6425, 0.9386], ["N", 0.317, 0.6512, 0.9638], ["Y", 0.3598, 0.5493, 0.6316], ["N", 0.6152, 0.0288, 0.7114], ["O", 0.4404, 0.7981, 0.849], ["O", 0.1656, 0.8273, 0.9636], ["N", 0.1607, 0.1551, 0.765]]}, "structure_after_r2scan": {"lattice_angstrom": [[9.228, 5.328, 0.0], [-9.228, 5.328, 0.0], [0.0, 0.0, 48.37]], "sites_fractional": [["Si", 0.0008, 0.4994, 0.5577], ["Si", 0.164, 0.8329, 0.5659], ["Si", 0.9993, 0.9992, 0.5703], ["Si", 0.1729, 0.3365, 0.5677], ["Si", 0.3333, 0.6642, 0.5654], ["Si", 0.3337, 0.1639, 0.5678], ["Si", 0.5018, 0.4997, 0.5682], ["Si", 0.6629, 0.8331, 0.5674], ["Si", 0.5017, 0.0003, 0.5656], ["Si", 0.6705, 0.3307, 0.5674], ["Si", 0.8333, 0.6692, 0.5668], ["Si", 0.8352, 0.1666, 0.5675], ["C", 0.1674, 0.6673, 0.5526], ["C", 0.333, 0.9985, 0.5534], ["C", 0.1667, 0.1665, 0.5552], ["C", 0.3358, 0.4998, 0.5535], ["C", 0.4982, 0.832, 0.553], ["C", 0.5023, 0.3323, 0.555], ["C", 0.6662, 0.6669, 0.5541], ["C", 0.8337, 0.9998, 0.5549], ["C", 0.6698, 0.1664, 0.5534], ["C", 0.8336, 0.501, 0.5534], ["C", 0.9995, 0.8347, 0.5539], ["C", 0.0027, 0.3326, 0.5538], ["Si", 0.1675, 0.6677, 0.5133], ["Si", 0.3331, 0.0003, 0.5147], ["Si", 0.1666, 0.1662, 0.5156], ["Si", 0.3346, 0.4996, 0.5147], ["Si", 0.5003, 0.8329, 0.5144], ["Si", 0.4998, 0.3327, 0.5154], ["Si", 0.6664, 0.6671, 0.5151], ["Si", 0.8333, 0.9994, 0.5155], ["Si", 0.6667, 0.1659, 0.5147], ["Si", 0.8325, 0.5003, 0.5137], ["Si", 0.9996, 0.8349, 0.515], ["Si", 0.0004, 0.332, 0.5138], ["C", 0.1667, 0.5, 0.5016], ["C", 0.3333, 0.8333, 0.5016], ["C", 0.1667, 1.0, 0.5016], ["C", 0.3333, 0.3333, 0.5016], ["C", 0.5, 0.6667, 0.5016], ["C", 0.5, 0.1667, 0.5016], ["C", 0.6667, 0.5, 0.5016], ["C", 0.8333, 0.8333, 0.5016], ["C", 0.6667, 1.0, 0.5016], ["C", 0.8333, 0.3333, 0.5016], ["C", 0.0, 0.6667, 0.5016], ["C", 0.0, 0.1667, 0.5016], ["Si", 0.1667, 0.5, 0.4624], ["Si", 0.3333, 0.8333, 0.4624], ["Si", 0.1667, 1.0, 0.4624], ["Si", 0.3333, 0.3333, 0.4624], ["Si", 0.5, 0.6667, 0.4624], ["Si", 0.5, 0.1667, 0.4624], ["Si", 0.6667, 0.5, 0.4624], ["Si", 0.8333, 0.8333, 0.4624], ["Si", 0.6667, 1.0, 0.4624], ["Si", 0.8333, 0.3333, 0.4624], ["Si", 0.0, 0.6667, 0.4624], ["Si", 0.0, 0.1667, 0.4624], ["C", 0.1667, 0.6667, 0.4494], ["C", 0.3333, 0.0, 0.4494], ["C", 0.1667, 0.1667, 0.4494], ["C", 0.3333, 0.5, 0.4494], ["C", 0.5, 0.8333, 0.4494], ["C", 0.5, 0.3333, 0.4494], ["C", 0.6667, 0.6667, 0.4494], ["C", 0.8333, 0.0, 0.4494], ["C", 0.6667, 0.1667, 0.4494], ["C", 0.8333, 0.5, 0.4494], ["C", 0.0, 0.8333, 0.4494], ["C", 0.0, 0.3333, 0.4494], ["Si", 0.1667, 0.6667, 0.4104], ["Si", 0.3333, 0.0, 0.4104], ["Si", 0.1667, 0.1667, 0.4104], ["Si", 0.3333, 0.5, 0.4104], ["Si", 0.5, 0.8333, 0.4104], ["Si", 0.5, 0.3333, 0.4104], ["Si", 0.6667, 0.6667, 0.4104], ["Si", 0.8333, 0.0, 0.4104], ["Si", 0.6667, 0.1667, 0.4104], ["Si", 0.8333, 0.5, 0.4104], ["Si", 0.0, 0.8333, 0.4104], ["Si", 0.0, 0.3333, 0.4104], ["C", 1.0, 0.5, 0.3975], ["C", 0.1667, 0.8333, 0.3975], ["C", 0.0, 0.0, 0.3975], ["C", 0.1667, 0.3333, 0.3975], ["C", 0.3333, 0.6667, 0.3975], ["C", 0.3333, 0.1667, 0.3975], ["C", 0.5, 0.5, 0.3975], ["C", 0.6667, 0.8333, 0.3975], ["C", 0.5, 1.0, 0.3975], ["C", 0.6667, 0.3333, 0.3975], ["C", 0.8333, 0.6667, 0.3975], ["C", 0.8333, 0.1667, 0.3975], ["Si", 1.0, 0.5, 0.3583], ["Si", 0.1667, 0.8333, 0.3583], ["Si", 0.0, 0.0, 0.3583], ["Si", 0.1667, 0.3333, 0.3583], ["Si", 0.3333, 0.6667, 0.3583], ["Si", 0.3333, 0.1667, 0.3583], ["Si", 0.5, 0.5, 0.3583], ["Si", 0.6667, 0.8333, 0.3583], ["Si", 0.5, 1.0, 0.3583], ["Si", 0.6667, 0.3333, 0.3583], ["Si", 0.8333, 0.6667, 0.3583], ["Si", 0.8333, 0.1667, 0.3583], ["C", 0.1667, 0.6667, 0.3453], ["C", 0.3333, 0.0, 0.3453], ["C", 0.1667, 0.1667, 0.3453], ["C", 0.3333, 0.5, 0.3453], ["C", 0.5, 0.8333, 0.3453], ["C", 0.5, 0.3333, 0.3453], ["C", 0.6667, 0.6667, 0.3453], ["C", 0.8333, 0.0, 0.3453], ["C", 0.6667, 0.1667, 0.3453], ["C", 0.8333, 0.5, 0.3453], ["C", 0.0, 0.8333, 0.3453], ["C", 0.0, 0.3333, 0.3453], ["H", 0.1667, 0.6667, 0.3232], ["H", 0.3333, 0.0, 0.3232], ["H", 0.1667, 0.1667, 0.3232], ["H", 0.3333, 0.5, 0.3232], ["H", 0.5, 0.8333, 0.3232], ["H", 0.5, 0.3333, 0.3232], ["H", 0.6667, 0.6667, 0.3232], ["H", 0.8333, 0.0, 0.3232], ["H", 0.6667, 0.1667, 0.3232], ["H", 0.8333, 0.5, 0.3232], ["H", 0.0, 0.8333, 0.3232], ["H", 0.0, 0.3333, 0.3232], ["Si", 0.9982, 0.4974, 0.0001], ["Si", 0.1606, 0.8302, 0.9981], ["Si", 0.0028, 0.0069, 0.9981], ["Si", 0.1962, 0.341, 0.0002], ["Si", 0.3281, 0.6652, 0.9988], ["Si", 0.3322, 0.1603, 0.997], ["Si", 0.4679, 0.4844, 0.0002], ["Si", 0.6636, 0.8325, 0.9994], ["Si", 0.5026, 0.0029, 0.9986], ["Si", 0.6657, 0.3355, 0.0079], ["Si", 0.8212, 0.6625, 0.9993], ["Si", 0.8408, 0.1675, 0.9998], ["C", 0.1616, 0.6662, 0.0124], ["C", 0.332, 0.9959, 0.0116], ["C", 0.1718, 0.1655, 0.0131], ["C", 0.3306, 0.5094, 0.0172], ["C", 0.4986, 0.8353, 0.0119], ["C", 0.4955, 0.3301, 0.012], ["C", 0.6541, 0.6598, 0.0117], ["C", 0.832, 0.999, 0.0128], ["C", 0.6701, 0.169, 0.0126], ["C", 0.8335, 0.5014, 0.0135], ["C", 0.9943, 0.8318, 0.0113], ["C", 0.0089, 0.3346, 0.0113], ["Si", 0.1663, 0.6667, 0.0514], ["Si", 0.3319, 0.9981, 0.051], ["Si", 0.1674, 0.1659, 0.0516], ["Si", 0.3332, 0.5025, 0.0539], ["Si", 0.4988, 0.833, 0.0512], ["Si", 0.4983, 0.3329, 0.0525], ["Si", 0.6632, 0.6653, 0.0513], ["Si", 0.8335, 0.9997, 0.0516], ["Si", 0.6671, 0.1661, 0.0527], ["Si", 0.8344, 0.5012, 0.0529], ["Si", 0.999, 0.8334, 0.0509], ["Si", 0.004, 0.3336, 0.0513], ["C", 0.1667, 0.5, 0.065], ["C", 0.3333, 0.8333, 0.065], ["C", 0.1667, 1.0, 0.065], ["C", 0.3333, 0.3333, 0.065], ["C", 0.5, 0.6667, 0.065], ["C", 0.5, 0.1667, 0.065], ["C", 0.6667, 0.5, 0.065], ["C", 0.8333, 0.8333, 0.065], ["C", 0.6667, 1.0, 0.065], ["C", 0.8333, 0.3333, 0.065], ["C", 0.0, 0.6667, 0.065], ["C", 0.0, 0.1667, 0.065], ["Si", 0.1667, 0.5, 0.1041], ["Si", 0.3333, 0.8333, 0.1041], ["Si", 0.1667, 1.0, 0.1041], ["Si", 0.3333, 0.3333, 0.1041], ["Si", 0.5, 0.6667, 0.1041], ["Si", 0.5, 0.1667, 0.1041], ["Si", 0.6667, 0.5, 0.1041], ["Si", 0.8333, 0.8333, 0.1041], ["Si", 0.6667, 1.0, 0.1041], ["Si", 0.8333, 0.3333, 0.1041], ["Si", 0.0, 0.6667, 0.1041], ["Si", 0.0, 0.1667, 0.1041], ["C", 0.1667, 0.6667, 0.1171], ["C", 0.3333, 0.0, 0.1171], ["C", 0.1667, 0.1667, 0.1171], ["C", 0.3333, 0.5, 0.1171], ["C", 0.5, 0.8333, 0.1171], ["C", 0.5, 0.3333, 0.1171], ["C", 0.6667, 0.6667, 0.1171], ["C", 0.8333, 0.0, 0.1171], ["C", 0.6667, 0.1667, 0.1171], ["C", 0.8333, 0.5, 0.1171], ["C", 0.0, 0.8333, 0.1171], ["C", 0.0, 0.3333, 0.1171], ["Si", 0.1667, 0.6667, 0.1562], ["Si", 0.3333, 0.0, 0.1562], ["Si", 0.1667, 0.1667, 0.1562], ["Si", 0.3333, 0.5, 0.1562], ["Si", 0.5, 0.8333, 0.1562], ["Si", 0.5, 0.3333, 0.1562], ["Si", 0.6667, 0.6667, 0.1562], ["Si", 0.8333, 0.0, 0.1562], ["Si", 0.6667, 0.1667, 0.1562], ["Si", 0.8333, 0.5, 0.1562], ["Si", 0.0, 0.8333, 0.1562], ["Si", 0.0, 0.3333, 0.1562], ["C", 1.0, 0.5, 0.1691], ["C", 0.1667, 0.8333, 0.1691], ["C", 0.0, 0.0, 0.1691], ["C", 0.1667, 0.3333, 0.1691], ["C", 0.3333, 0.6667, 0.1691], ["C", 0.3333, 0.1667, 0.1691], ["C", 0.5, 0.5, 0.1691], ["C", 0.6667, 0.8333, 0.1691], ["C", 0.5, 1.0, 0.1691], ["C", 0.6667, 0.3333, 0.1691], ["C", 0.8333, 0.6667, 0.1691], ["C", 0.8333, 0.1667, 0.1691], ["Si", 1.0, 0.5, 0.2082], ["Si", 0.1667, 0.8333, 0.2082], ["Si", 0.0, 0.0, 0.2082], ["Si", 0.1667, 0.3333, 0.2082], ["Si", 0.3333, 0.6667, 0.2082], ["Si", 0.3333, 0.1667, 0.2082], ["Si", 0.5, 0.5, 0.2082], ["Si", 0.6667, 0.8333, 0.2082], ["Si", 0.5, 1.0, 0.2082], ["Si", 0.6667, 0.3333, 0.2082], ["Si", 0.8333, 0.6667, 0.2082], ["Si", 0.8333, 0.1667, 0.2082], ["C", 0.1667, 0.6667, 0.2213], ["C", 0.3333, 0.0, 0.2213], ["C", 0.1667, 0.1667, 0.2213], ["C", 0.3333, 0.5, 0.2213], ["C", 0.5, 0.8333, 0.2213], ["C", 0.5, 0.3333, 0.2213], ["C", 0.6667, 0.6667, 0.2213], ["C", 0.8333, 0.0, 0.2213], ["C", 0.6667, 0.1667, 0.2213], ["C", 0.8333, 0.5, 0.2213], ["C", 0.0, 0.8333, 0.2213], ["C", 0.0, 0.3333, 0.2213], ["H", 0.1667, 0.6667, 0.2434], ["H", 0.3333, 0.0, 0.2434], ["H", 0.1667, 0.1667, 0.2434], ["H", 0.3333, 0.5, 0.2434], ["H", 0.5, 0.8333, 0.2434], ["H", 0.5, 0.3333, 0.2434], ["H", 0.6667, 0.6667, 0.2434], ["H", 0.8333, 0.0, 0.2434], ["H", 0.6667, 0.1667, 0.2434], ["H", 0.8333, 0.5, 0.2434], ["H", 0.0, 0.8333, 0.2434], ["H", 0.0, 0.3333, 0.2434], ["N", 0.8758, 0.5027, 0.7071], ["N", 0.0206, 0.7058, 0.7663], ["O", 0.3164, 0.6598, 0.599], ["Y", 0.3887, 0.9431, 0.8177], ["Y", 0.9741, 0.1894, 0.8769], ["O", 0.8182, 0.009, 0.6532], ["O", 0.1653, 0.8161, 0.6591], ["N", 0.722, 0.1168, 0.7983], ["O", 0.4169, 0.1735, 0.8076], ["O", 0.9253, 0.225, 0.7136], ["N", 0.9243, 0.8785, 0.8059], ["O", 0.7944, 0.6314, 0.9664], ["N", 0.3288, 0.3964, 0.9718], ["Y", 0.8839, 0.4597, 0.8809], ["Y", 0.7956, 0.8087, 0.6277], ["N", 0.0152, 0.0334, 0.9639], ["O", 0.7654, 0.4362, 0.9188], ["O", 0.0527, 0.4388, 0.7698], ["Y", 0.3165, 0.0819, 0.8735], ["Y", 0.0279, 0.1992, 0.6326], ["O", 0.1871, 0.1605, 0.6576], ["Y", 0.6772, 0.0893, 0.6328], ["Y", 0.6831, 0.581, 0.6937], ["O", 0.854, 0.1819, 0.6013], ["O", 0.7697, 0.2841, 0.6567], ["Y", 0.3702, 0.8433, 0.9388], ["N", 0.7933, 0.1441, 0.9085], ["O", 0.4929, 0.5146, 0.6645], ["Y", 0.9786, 0.6962, 0.8182], ["Y", 0.8062, 0.9949, 0.6987], ["Y", 0.8344, 0.9861, 0.9387], ["Ba", 0.4213, 0.2653, 0.7574], ["Y", 0.1448, 0.4575, 0.9438], ["Y", 0.8655, 0.4677, 0.7577], ["N", 0.2416, 0.4126, 0.7215], ["N", 0.2814, 0.9204, 0.9034], ["O", 0.9249, 0.8193, 0.9176], ["O", 0.6566, 0.2606, 0.7476], ["O", 0.0339, 0.1922, 0.827], ["N", 0.8418, 0.8088, 0.7157], ["Y", 0.6568, 0.2533, 0.8219], ["Y", 0.695, 0.2591, 0.7007], ["O", 0.6656, 0.8308, 0.9655], ["O", 0.5081, 0.0015, 0.5991], ["Y", 0.0859, 0.4574, 0.6973], ["O", 0.1013, 0.5833, 0.8369], ["O", 0.8078, 0.9622, 0.8644], ["O", 0.8346, 0.6757, 0.6605], ["Y", 0.3392, 0.8363, 0.6252], ["Y", 0.169, 0.0231, 0.9355], ["Ba", 0.5257, 0.3123, 0.6358], ["Y", 0.96, 0.8723, 0.7596], ["O", 0.4961, 0.4991, 0.6018], ["O", 0.5308, 0.1183, 0.8572], ["O", 0.2021, 0.704, 0.7113], ["Y", 0.6021, 0.9718, 0.8791], ["N", 0.1803, 0.9091, 0.8415], ["Y", 0.0737, 0.2643, 0.7488], ["O", 0.5241, 0.3332, 0.7005], ["O", 0.3308, 0.1491, 0.6014], ["Y", 0.215, 0.6906, 0.7568], ["O", 0.8315, 0.6645, 0.6003], ["O", 0.1571, 0.4093, 0.6587], ["N", 0.093, 0.5529, 0.9065], ["N", 0.3913, 0.8838, 0.7736], ["O", 0.5276, 0.0251, 0.9647], ["O", 0.4621, 0.0307, 0.6536], ["Y", 0.8118, 0.9935, 0.8197], ["O", 0.4976, 0.7978, 0.9087], ["O", 0.8304, 0.4569, 0.8038], ["O", 0.3459, 0.1472, 0.9639], ["Y", 0.1541, 0.0796, 0.8112], ["N", 0.1214, 0.1073, 0.8913], ["Y", 0.2349, 0.728, 0.8728], ["Y", 0.0132, 0.7378, 0.6965], ["O", 0.882, 0.6428, 0.8611], ["O", 0.9788, 0.485, 0.966], ["Y", 0.3194, 0.3351, 0.6874], ["Y", 0.9568, 0.8662, 0.8747], ["Y", 0.1738, 0.9941, 0.6306], ["O", 0.1604, 0.8207, 0.5996], ["O", 0.8398, 0.17, 0.9661], ["Y", 0.7155, 0.2327, 0.9399], ["O", 0.4123, 0.7374, 0.655], ["N", 0.9965, 0.994, 0.6063], ["O", 0.8525, 0.291, 0.8512], ["O", 0.1754, 0.3497, 0.6014], ["Ba", 0.9271, 0.5299, 0.6299], ["Y", 0.9982, 0.3814, 0.8156], ["Y", 0.6028, 0.0366, 0.7576], ["O", 0.6507, 0.8327, 0.6011], ["Ba", 0.5486, 0.602, 0.9365], ["O", 0.6972, 0.336, 0.6003], ["Y", 0.3993, 0.8675, 0.6875], ["Y", 0.953, 0.6449, 0.9372], ["N", 0.3129, 0.6484, 0.9638], ["Y", 0.3586, 0.5375, 0.6312], ["N", 0.609, 0.0, 0.7099], ["O", 0.4382, 0.8252, 0.8483], ["O", 0.1541, 0.8242, 0.9634], ["N", 0.1385, 0.1081, 0.765]]}, "definitions": "The barrier for holes is the channel's valence edge less the insulator's, and that for electrons is the insulator's conduction edge less the channel's. By our own rule, the glass's valence edge passes over one filled level for every 20 anions, which in oxides usually puts it 0.2 to 0.7 eV under the highest, and with nitrogen can put it further. Its conduction edge passes over up to as many empty levels that are spread over fewer than ten atoms.", "run_times": ["r²SCAN and HSE06 on the channel's crystal (8 atoms): 8 s on 16 vCPUs (Intel Xeon).", "melt, quench and vibrations of the glass with PET-MAD, 6 runs (95 atoms): 1,843 to 1,919 s each on 4 vCPUs (AMD EPYC).", "r²SCAN relaxation of the glass in the DFT code, 6 runs (95 atoms): 314 to 1,326 s each on 16 vCPUs (Intel Xeon).", "levels of the glass in the DFT code, once with HSE06 and twice with dielectric-dependent PBE0, 6 runs (95 atoms): 331 to 660 s each on 16 vCPUs (Intel Xeon).", "melt and quench of the insulator on the channel with PET-MAD, 10 runs (269 atoms): 555 to 1,448 s each on 16 vCPUs (AMD EPYC, Intel Xeon).", "r²SCAN relaxation of the stack in the DFT code, 10 runs (365 atoms): 261 to 957 s each on 16 vCPUs (Intel Xeon)."]}